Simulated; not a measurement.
{"formula": "Ba8As5F", "space_group": "I-4", "property": "electronic permittivity and Born charges", "method": {"name": "HSE06 perturbation theory, with the ions held, on the structure from r²SCAN+rVV10", "program": "dft", "known_error": "In our tests of HSE06 on 19 crystals without moments, the electronic permittivity was typically 2% from the measured one, and at worst 35% too low."}, "notes": ["The indices and the reflectance, at normal incidence, hold well below the gap and above the vibrations, and the polarisability is by Clausius and Mossotti's relation. A single permittivity is a mean over directions, and the single index and the reflectance follow from the mean electronic permittivity. The principal indices are listed lowest first, and the birefringence is their spread.", "Tensors have x along a and y in the plane of a and b, and a Born tensor is that of the atom at its site's listed position, with a row for each direction of the field. An element's sites are numbered in the structure's order.", "The remaining notes are on the crystal's structure and ground state.", "The gap in r²SCAN+rVV10 is typically 20 to 30% too narrow, by our tests."], "caution": "Some of these results are doubtful; see the notes after them.", "structure": {"cell": {"a": 9.773, "c": 9.941}, "sites": [["Ba", "8g", 0.0672, 0.1889, 0.3039], ["Ba", "8g", 0.0714, 0.3142, 0.9306], ["As", "2a", 0, 0, 0], ["As", "8g", 0.1263, 0.2475, 0.621], ["F", "2c", 0, 0.5, 0.25]], "relaxed_in": "r²SCAN+rVV10", "starting_structure": "a calculated one from the Alexandria database"}, "values": {"electronic_permittivity": 7.61, "refractive_index": 2.76, "principal_refractive_indices": [2.723, 2.723, 2.828], "birefringence": 0.105, "reflectance_below_the_gap": 0.219, "electronic_polarisability_Å3_per_formula_unit": 77.9, "electronic_permittivity_tensor": [[7.41, 0, 0], [0, 7.41, 0], [0, 0, 8.0]], "born_charges_e": [{"site": "Ba1", "mean": 2.56, "tensor": [[2.82, 0.02, -0.16], [0.02, 1.91, 0.31], [-0.13, 0.35, 2.94]]}, {"site": "Ba2", "mean": 2.29, "tensor": [[2.4, 0.29, 0.26], [0.36, 2.41, -0.35], [0.2, -0.35, 2.07]]}, {"site": "As1", "mean": -3.66, "tensor": [[-3.54, -0.14, 0], [0.14, -3.54, 0], [0, 0, -3.89]]}, {"site": "As2", "mean": -3.44, "tensor": [[-3.23, -0.15, 0.19], [-0.24, -3.53, -0.13], [0.1, -0.08, -3.56]]}, {"site": "F", "mean": -1.99, "tensor": [[-2.02, 0.1, 0], [-0.1, -2.02, 0], [0, 0, -1.92]]}]}, "ground_state": {"method": "r²SCAN+rVV10", "program": "dft", "energy_above_hull_meV_per_atom": 36, "magnetic_order": "none"}, "notes_on_the_results": {"notes": ["Where the gap without exact exchange is narrow or closed, as it is here, HSE06's electronic permittivity can be far off.", "The structure's stability wasn't tested in HSE06. In r²SCAN+rVV10 a vibration at Γ is imaginary, at 76i cm⁻¹."]}, "run_times": {"this_property": ["HSE06 single point (14 atoms, 3×3×3 k-mesh): 2.0 min on 16 vCPUs (Intel Xeon).", "HSE06 DFPT permittivity and Born charges with their ground state (14 atoms, 3×3×3 k-mesh, further k-points of its own for the field's response): 5.7 min on 32 vCPUs (Intel Xeon).", "Together these used 3.6 vCPU-hours."]}}